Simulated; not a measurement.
{"formula": "Na5PuO6", "space_group": "C2/m", "property": "infrared spectrum", "method": {"name": "r²SCAN, from the harmonic vibrations at Γ and the Born charges, with those charges from Berry phases, and with the electronic permittivity in HSE06", "program": "dft", "known_error": "In our tests of r²SCAN on 200 measured infrared and Raman lines of 41 crystals, half of the frequencies were within 1.6% and nine in ten within 7%, soft ones worst, but no intensity was compared with a measurement; none of those tests was on a magnet."}, "notes": ["In our tests HSE06's electronic permittivity was 5% below the measured one in MnO, and 7 to 25% below PBEsol+U's in four oxides.", "By symmetry, the optical modes are 7Ag + 8Bg, seen in Raman spectra alone; and 7Au + 11Bu, seen in infrared spectra alone.", "Only a few kinds of bond are examined in naming a mode's motion, so it may also stretch others.", "The lines are at their harmonic, transverse frequencies. Stability away from Γ wasn't calculated. Intensities are areas, averaged over directions and for a mole of the formula as it's written. A relative one has the largest as 100, and is null where symmetry forbids the line. Brackets give the direction of the field that is absorbed. Only the main shares of the kinetic energy are given.", "The values leave out spin–orbit coupling.", "The remaining notes are on the crystal's structure and ground state.", "A partly filled 5f shell has several states in r²SCAN, and a calculation can end in one that is up to 0.1 eV per atom above the lowest, with another gap and another ranking of the magnetic orders.", "r²SCAN puts the filled 5f levels of plutonium too high and the empty ones too low, so the real gap may be much wider than r²SCAN's, as it was by 1.5 to 2 eV in our tests of three dioxides.", "With spin–orbit coupling a gap in r²SCAN is usually too narrow, so it needn't be nearer the real one than the gap without.", "r²SCAN can choose the wrong magnetic order, or give one to a crystal that really has none."], "caution": "Some of these results are doubtful; see the notes after them.", "structure": {"cell": {"a": 5.769, "b": 9.918, "c": 5.698, "beta": 110.42}, "sites": [["Na", "2a", 0, 0, 0], ["Na", "4g", 0, 0.3249, 0], ["Na", "4h", 0, 0.1669, 0.5], ["Pu", "2d", 0, 0.5, 0.5], ["O", "4i", 0.2898, 0, 0.7108], ["O", "8j", 0.218, 0.3556, 0.7234]], "relaxed_in": "r²SCAN", "starting_structure": "a calculated one from the Open Quantum Materials Database"}, "values": {"infrared_active_lines": 18, "strongest_line_cm-1": 510, "its_intensity_km_per_mol": 1123, "total_intensity_km_per_mol": 4840, "highest_polar_longitudinal_frequency_cm-1": 676, "lines": [{"frequency_cm-1": 59, "symmetry": "Bu (⊥ b)", "relative_intensity": 12, "raman_active": false, "kinetic_energy": "Na 90%"}, {"frequency_cm-1": 143, "symmetry": "Bu (⊥ b)", "relative_intensity": 10, "raman_active": false, "kinetic_energy": "Na 82%, Pu 16%"}, {"frequency_cm-1": 158, "symmetry": "Au (∥ b)", "relative_intensity": 12, "raman_active": false, "kinetic_energy": "Na 84%"}, {"frequency_cm-1": 162, "symmetry": "Bg", "relative_intensity": null, "raman_active": true, "kinetic_energy": "Na 97%"}, {"frequency_cm-1": 184, "symmetry": "Ag", "relative_intensity": null, "raman_active": true, "kinetic_energy": "Na 96%"}, {"frequency_cm-1": 188, "symmetry": "Bg", "relative_intensity": null, "raman_active": true, "kinetic_energy": "Na 88%"}, {"frequency_cm-1": 208, "symmetry": "Bu (⊥ b)", "relative_intensity": 0, "raman_active": false, "kinetic_energy": "Na 86%"}, {"frequency_cm-1": 222, "symmetry": "Au (∥ b)", "relative_intensity": 0, "raman_active": false, "kinetic_energy": "Na 89%"}, {"frequency_cm-1": 224, "symmetry": "Bg", "relative_intensity": null, "raman_active": true, "kinetic_energy": "Na 68%, O 32%"}, {"frequency_cm-1": 224, "symmetry": "Bu (⊥ b)", "relative_intensity": 6, "raman_active": false, "kinetic_energy": "Na 95%"}, {"frequency_cm-1": 232, "symmetry": "Ag", "relative_intensity": null, "raman_active": true, "kinetic_energy": "O 70%, Na 30%", "motion": "turns PuO₆ groups"}, {"frequency_cm-1": 243, "symmetry": "Bg", "relative_intensity": null, "raman_active": true, "kinetic_energy": "O 50%, Na 50%"}, {"frequency_cm-1": 245, "symmetry": "Au (∥ b)", "relative_intensity": 14, "raman_active": false, "kinetic_energy": "Na 89%"}, {"frequency_cm-1": 250, "symmetry": "Bu (⊥ b)", "relative_intensity": 14, "raman_active": false, "kinetic_energy": "Na 84%"}, {"frequency_cm-1": 263, "symmetry": "Ag", "relative_intensity": null, "raman_active": true, "kinetic_energy": "Na 67%, O 33%"}, {"frequency_cm-1": 265, "symmetry": "Bg", "relative_intensity": null, "raman_active": true, "kinetic_energy": "O 51%, Na 49%"}, {"frequency_cm-1": 278, "symmetry": "Bg", "relative_intensity": null, "raman_active": true, "kinetic_energy": "O 61%, Na 39%", "motion": "turns PuO₆ groups"}, {"frequency_cm-1": 279, "symmetry": "Bu (⊥ b)", "relative_intensity": 16, "raman_active": false, "kinetic_energy": "Na 74%, O 22%"}, {"frequency_cm-1": 328, "symmetry": "Au (∥ b)", "relative_intensity": 0, "raman_active": false, "kinetic_energy": "O 98%", "motion": "bends PuO₆ groups"}, {"frequency_cm-1": 335, "symmetry": "Bu (⊥ b)", "relative_intensity": 0, "raman_active": false, "kinetic_energy": "O 83%", "motion": "bends PuO₆ groups"}, {"frequency_cm-1": 352, "symmetry": "Au (∥ b)", "relative_intensity": 1, "raman_active": false, "kinetic_energy": "O 97%", "motion": "bends PuO₆ groups"}, {"frequency_cm-1": 357, "symmetry": "Bu (⊥ b)", "relative_intensity": 23, "raman_active": false, "kinetic_energy": "O 86%", "motion": "bends PuO₆ groups"}, {"frequency_cm-1": 370, "symmetry": "Bu (⊥ b)", "relative_intensity": 20, "raman_active": false, "kinetic_energy": "O 81%, Na 15%", "motion": "bends PuO₆ groups"}, {"frequency_cm-1": 371, "symmetry": "Au (∥ b)", "relative_intensity": 19, "raman_active": false, "kinetic_energy": "O 86%", "motion": "bends PuO₆ groups"}, {"frequency_cm-1": 373, "symmetry": "Bg", "relative_intensity": null, "raman_active": true, "kinetic_energy": "O 95%", "motion": "bends PuO₆ groups"}, {"frequency_cm-1": 386, "symmetry": "Ag", "relative_intensity": null, "raman_active": true, "kinetic_energy": "O 96%", "motion": "bends PuO₆ groups"}, {"frequency_cm-1": 405, "symmetry": "Ag", "relative_intensity": null, "raman_active": true, "kinetic_energy": "O 100%", "motion": "bends PuO₆ groups"}, {"frequency_cm-1": 411, "symmetry": "Bg", "relative_intensity": null, "raman_active": true, "kinetic_energy": "O 95%", "motion": "stretches Pu–O antisymmetrically"}, {"frequency_cm-1": 433, "symmetry": "Ag", "relative_intensity": null, "raman_active": true, "kinetic_energy": "O 97%", "motion": "stretches Pu–O antisymmetrically"}, {"frequency_cm-1": 510, "symmetry": "Au (∥ b)", "relative_intensity": 100, "raman_active": false, "kinetic_energy": "O 87%", "motion": "stretches Pu–O antisymmetrically"}, {"frequency_cm-1": 518, "symmetry": "Bu (⊥ b)", "relative_intensity": 96, "raman_active": false, "kinetic_energy": "O 85%", "motion": "stretches Pu–O antisymmetrically"}, {"frequency_cm-1": 573, "symmetry": "Bu (⊥ b)", "relative_intensity": 87, "raman_active": false, "kinetic_energy": "O 86%", "motion": "stretches Pu–O antisymmetrically"}, {"frequency_cm-1": 663, "symmetry": "Ag", "relative_intensity": null, "raman_active": true, "kinetic_energy": "O 100%", "motion": "stretches Pu–O symmetrically"}]}, "ground_state": {"method": "r²SCAN", "program": "dft", "energy_above_hull_meV_per_atom": 0, "magnetic_order": "ferromagnetic", "kind_of_order_is_decided_in_this_method": false}, "notes_on_the_results": {"notes": ["The second strongest line, at 518 cm⁻¹, is 96% as strong as the strongest, so a small error could make them change places.", "The Born charges, as means over directions and each element's atoms, are 1.09 for Na, 4.05 for Pu and −1.59 for O. A line's dipole needn't follow from the mean Born charges, since their principal values run from 0.53 to 1.50 for Na and from −3.00 to −0.81 for O.", "The remaining notes are on the crystal's structure and ground state.", "The ground state's moments on plutonium are the spins alone, without the orbital moments that spin–orbit coupling brings. The real moments on plutonium, and their order, may be quite different, or they may vanish.", "The magnetic order is undecided, since the lowest states are too close to rank with confidence.", "The gap depends on the order: in r²SCAN and on the same k-points, another state, with opposed spins and no net moment, has a gap that is 0.07 eV wider."]}, "run_times": {"this_property": ["r²SCAN finite-difference Γ-point phonons with their ground state (12 atoms, 96 k-points, spin-polarised): 8.2 min on 16 vCPUs (AMD EPYC).", "r²SCAN single point with Berry-phase polarisation, 5 runs (12 atoms, 5×5×5 k-mesh, spin-polarised): 49 to 74 s each on 4 vCPUs (AMD EPYC), summing to 5.5 min.", "r²SCAN single point with Berry-phase polarisation, 16 runs (12 atoms, 5×5×5 k-mesh, spin-polarised): 28 to 36 s each on 16 vCPUs (AMD EPYC), summing to 8.4 min.", "HSE06 single point (12 atoms, 3×3×3 k-mesh, spin-polarised): 51 s on 16 vCPUs (AMD EPYC).", "HSE06 DFPT permittivity and Born charges with their ground state (12 atoms, 3×3×3 k-mesh, spin-polarised): 7.3 min on 16 vCPUs (AMD EPYC).", "Together these used 7.0 vCPU-hours."]}}